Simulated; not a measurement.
{"formula": "Y4MnGa12", "space_group": "Im-3m", "property": "magnetic moments under pressure", "method": {"name": "r²SCAN, from cells of slightly less and more volume with the shape and atoms relaxed, at 0 K", "program": "dft", "known_error": "In our tests of r²SCAN on three strongly magnetic metals, the net moment's fall with pressure was within 12% of the measured one in two of them, but three times too small in YFe₂, and in 29 crystals whose d ln m/d ln V was 1 or more, another meta-GGA found no magnetic order in half, and typically differed by a factor of two in the rest."}, "notes": ["The remaining notes are on the crystal's structure and ground state.", "A non-collinear magnetic order, of which none was calculated, may be lower.", "r²SCAN can give a metal moments that are too large, or that the real one lacks, and can choose the wrong order."], "values": {"log_moment_slope_with_log_volume": 1.17, "hydrostatic_bulk_modulus_GPa": 79.9}, "structure": {"cell": {"a": 8.576}, "sites": [["Y", "8c", 0.25, 0.25, 0.25], ["Mn", "2a", 0, 0, 0], ["Ga", "12d", 0.25, 0, 0.5], ["Ga", "12e", 0.2927, 0, 0]], "relaxed_in": "r²SCAN", "starting_structure": "a calculated one from the Alexandria database"}, "ground_state": {"method": "r²SCAN", "program": "dft", "energy_above_hull_meV_per_atom": 18, "magnetic_order": "ferromagnetic"}, "notes_on_the_results": {"notes": ["With 2% less and more volume (steps of 0.02 in ln V), and the shape and atoms relaxed, in the same magnetic order, the pressure changes by +1.67 and −1.53 GPa, which is a bulk modulus of 79.9 GPa.", "The integral of the spin density's size, which is 0.25 μB per atom, changes by −2.33% when squeezed and by +2.35% when stretched, so d ln m/d ln V is 1.17. The net moment changes by −0.036 and +0.027 μB per formula unit."]}, "run_times": {"this_property": ["r²SCAN relaxation in a fixed cell, 3 runs (17 atoms, 7×7×7 k-mesh, spin-polarised): from 13 s (1 step) to 46 s (3 steps) on 16 vCPUs, summing to 77 s."]}}